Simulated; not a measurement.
{"formula": "Ba2Pd4InSb3", "space_group": "P-4m2", "property": "optical response and colour of a metal", "method": {"name": "r²SCAN", "program": "dft", "known_error": "In our tests on 21 metals, its reflectance near 633 nm missed the measured one by 4 percentage points in the median, but by 19 to 28 in copper, TiN and AuAl₂, and in an earlier test by 38 in VN."}, "notes": ["The spectrum is that of independent particles, without local fields or spin–orbit coupling. The free electrons' damping isn't calculated, but taken as 0.1 eV. The transitions between bands are smeared by 0.1 eV, and their lifetimes, which would smooth peaks and dips, are left out.", "A reflectance is a flat surface's at normal incidence, and the colour is that of its mirror reflection in daylight. They and ε are means over polarisations. The film is free-standing and has that mean ε, and the sunlight is AM1.5G. The sphere is far smaller than the wavelength, and a value for a range is a mean over photon energy. The dip is the lowest clear local minimum from 390 to 750 nm, and its place is only rough.", "The lowest plasmon is taken as the first energy at which ε₁ rises through zero with an ε₂ under 2, or under 5 if that zero is sharp. The strongest peak of energy loss can lie far higher. Over 8 eV ε₁ often grazes zero, so the plasmon can be many eV wide, and another zero could have counted. Its energy hasn't been tested against measurement."], "values": {"unscreened_plasma_energy_of_free_electrons_eV": 4.09, "least_unscreened_plasma_energy_over_polarisations_eV": 2.69, "polarisation_of_plasmon_and_onset": "across c", "lowest_plasmon_eV": 11.85, "interband_onset_eV": null, "reflectance_percent": {"450 nm": 27, "550 nm": 51, "633 nm": 58, "650 nm": 59}, "permittivity_at_633_nm": {"ε1": -5.4, "ε2": 9.2}, "dip_in_reflectance": {"wavelength_nm": 480, "reflectance_percent": 24}, "interband_ε2": {"0.5 eV": 63, "0.75 eV": 36, "1 eV": 22, "1.25 eV": 18, "1.5 eV": 16, "2 eV": 8.8, "3 eV": 7.0, "5 eV": 6.5}, "plasmonic_quality_−ε1/ε2_at_633_nm": 0.59, "colour_CIELAB": {"L*": 75, "a*": 4, "b*": 28, "C*": 28}, "sunlight_absorbed_by_an_opaque_piece_percent": 43, "daylight_through_a_10_nm_film_percent": 53, "width_of_hyperbolic_range_eV": 0.0, "absorption_of_a_small_sphere_in_water_um2_per_um3": {"400 to 700 nm": 28, "700 to 1350 nm": 7.4}, "mean_interband_ε2_from_800_to_2500_nm": 28}, "structure": {"cell": {"a": 4.739, "c": 10.871}, "sites": [["Ba", "2g", 0, 0.5, 0.2432], ["Pd", "1a", 0, 0, 0], ["Pd", "1b", 0.5, 0.5, 0], ["Pd", "2g", 0, 0.5, 0.6274], ["In", "1c", 0.5, 0.5, 0.5], ["Sb", "1d", 0, 0, 0.5], ["Sb", "2g", 0, 0.5, 0.8775]], "relaxed_in": "r²SCAN", "starting_structure": "a calculated one from the Alexandria database"}, "ground_state": {"method": "r²SCAN", "program": "dft", "energy_above_hull_meV_per_atom": 11, "magnetic_order": "none"}, "notes_on_the_results": {"notes": ["The free electrons' plasma energy is 4.09 eV (4.6 across c and 2.7 along c). The plasmon is given for light polarised across c, where the crystal conducts best. That polarisation's ε₁ first rises through zero at 2.47 eV, but with an ε₂ of 5.5 that is too damped to count as a plasmon. The lowest zero that is sharp, or has little loss, is the plasmon at 11.85 eV. By axis, the lowest plasmons are: none under 8 eV (a zero at 2.47 eV is too damped) across c and 2.51 eV along c.", "Up to 8 eV, the mean ε₂ of the transitions between bands has a local peak of 7.9 at 3.3 eV. For light polarised across c, the ε₂ of the transitions between bands is already over 1 at 0.3 eV, the lowest energy that is looked at, so no onset is given. A clear window, in which it stays under 1 just above the plasmon, is looked for only where the plasmon lies under 5 eV.", "At 633 nm, by axis, ε is −4.5 + 10i across c and −7.3 + 7.0i along c. Depending on the polarisation, it reflects 54% across c and 65% along c, a contrast of 11 points.", "Between 0.5 and 5 eV, a small sphere of it in water absorbs with its most prominent peak at 2.34 eV, where its cross-section for each volume is 50 μm² per μm³ and ε is −2.5 + 3.2i for the polarisation that absorbs most. The sphere's plasmon needs ε₁ near −3.5 and a small ε₂.", "From 6.19 eV to 6.55 eV, ε₁ is negative for one polarisation and positive for another, and that is the widest of several such stretches. But to count as hyperbolic it has to be larger in size than ε₂ in both, and no such range is 0.05 eV wide. Within that stretch it comes nearest at 6.36 eV, where ε is −0.30 + 5.3i across c and 0.35 + 4.6i along c."]}, "run_times": {"this_property": ["r²SCAN single point with independent-particle optics (10 atoms, 256 k-points, 128-point k-mesh for the optics, 176 bands, k·p interpolation between the k-points): 2.3 min on 4 vCPUs (AMD EPYC)."]}}